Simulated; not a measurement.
{"property": "XPS core-level shifts at a defect", "host": "wurtzite AlN", "formula": "AlN", "space_group": "P6_3mc", "defect": "W on a site of Al", "symbol": "W_Al(+3)", "charge": 3, "series": ["Core-level shifts of the host's atoms around a guest on a site of Al in wurtzite AlN"], "method": "Every value is calculated by DFT, and not measured, in the plane-wave PAW program VASP 6.6.1. The cell has 160 sites, on a lattice from r²SCAN in our DFT code, with one mean-value k-point, a cutoff of 410 eV and the PAW files Al_GW, N and W_sv. The start is the lowest state of this charge in an earlier search of many sites, shapes and spins, in r²SCAN and HSE06. Its relaxation is in the meta-GGA r²SCAN, as a closed shell. That state's bonds, charges and core levels are used to choose at most three atoms, within 5.5 Å of the defect. On that structure, r²SCAN, the screened hybrid HSE06 and the GGA PBEsol give each one's binding energy as the difference of two total energies (ΔSCF), without and with a whole core hole. Its electron leaves the cell, the valence electrons relax, and the atoms and the other core electrons are held. The hole has no spin, and there is no spin–orbit coupling. Such an energy holds a constant of the PAW file, so only its shift is given, from a reference in the same supercell. Our own code aligns each cell with the perfect one by its far atoms' core levels, and takes out the potential of a charged defect's images, as Kumagai and Oba's point charges (Phys. Rev. B 89, 195205) in the crystal's calculated static permittivity. Bader charges are from critic2, with the smooth valence density summed in the whole density's basins, so they can differ from all-electron ones. The warm-ups start from neutral atoms' density, which in a charged cell draws a harmless warning from VASP's mixer (BRMIX).", "definitions": "A positive shift is to a higher binding energy. It's that between two peaks of one sample, with one Fermi level, in the limit of few defects. A defect that moves the Fermi level also moves all the peaks together, which isn't counted. A charged defect's own potential is counted, with no screening by free carriers or by a nearby defect of the other sign. The initial-state part is from the Kohn–Sham core level in the ground state, and the screening part is the rest, which is negative where the electrons screen the hole better than at the reference. The final state is the one that an SCF with a closed shell reached, and there are no satellites, widths or intensities. Few atoms lie beside a dilute defect, so a shift doesn't show that its peak could be seen. A small v is a vacancy.", "lab_check": "This method missed its lab check, whose mark was a mean miss of 25%. On 36 shifts of a host's atom with one or two known bonds changed, r²SCAN's mean miss was 0.63 eV, or 56% of the measured shifts' mean size (59% in HSE06 and 52% in PBEsol). Of the 34 that were measured at 0.3 eV or more, it gave 33 the right sign and 1 almost no shift, but it gave the smaller shift of Si–H in silicon the wrong sign. All are lines of O, C, Si, Ge or As, so no metal's line was checked, and none was measured at a lone defect in a bulk crystal. They are of the same bond at a surface, at an interface or in a film, where its strain, screening and charge differ. Our shift was too large in 13 of the 14 where our defect was charged (mostly O–H), and too small in 15 of the 22 where it was neutral. On 6 shifts between two forms of a guest, mostly in heavily doped or implanted samples, r²SCAN's mean miss was 2.55 eV (89%), with every sign right. Most of that miss is from two shifts in SiO₂ between forms of opposite charge, which it made about 2.5 times too large.", "known_error": "In our tests in r²SCAN, a cell about twice as large moved 35 shifts at 16 charged defects by a mean 0.02 eV (1.5% of their mean size) and at most 0.08, and 12 shifts at 6 neutral ones by a mean 0.04 eV (6%) and at most 0.15, at a deep defect in silicon. A cutoff of 600 eV with harder PAW files for the light elements moved 20 shifts by a mean 0.01 eV (0.7%). Like atoms' core levels in the perfect cells differ by up to 0.04 eV, and mostly by under 0.01, so a shift of under 0.1 eV means little. Searching 47 defects again, with three times the random moves, found a state that was over 0.1 eV lower at 5 of their 154 stable charges (3%), all in oxides.", "notes": ["W's own line isn't given, as this defect is the reference for W's other forms in this crystal.", "In our tests on a few gas molecules, the frozen core of this PAW file for Al put two Al 2p shifts a mean 0.15 eV (12%) off all-electron ΔSCF's in PySCF."], "lines": [{"line": "N 1s", "atom": "N5", "which": "the N whose bonds the defect changes most, or one of several such, which is on or near a site of its own, 1.9 Å from the nearest part of the defect", "neighbours_in_r²SCAN": "1 W at 1.88 Å and 3 Al at 2.02 Å", "Bader_charge_in_r²SCAN_e": -1.88, "against": "the line of N in the perfect crystal", "shift_eV": {"r²SCAN": 2.97, "HSE06": 3.04, "PBEsol": 2.85}, "agreement_between_methods": "The three methods agree on the sign. They span 0.19 eV, or 6% of their mean size.", "parts_in_r²SCAN_eV": {"initial_state": 3.49, "screening": -0.52}, "alignment_and_images_included_in_r²SCAN_eV": 1.27, "reference_sites_in_r²SCAN": [{"neighbours": "4 Al at 1.89 to 1.90 Å", "Bader_charge_e": -2.4}]}, {"line": "Al 2p", "atom": "Al13", "which": "of the Al at and around the defect, the one with the largest initial-state shift, which is on or near a site of its own, 3.2 Å from the nearest part of the defect", "neighbours_in_r²SCAN": "4 N at 1.86 to 2.02 Å", "Bader_charge_in_r²SCAN_e": 2.4, "against": "the line of Al in the perfect crystal", "shift_eV": {"r²SCAN": 1.69, "HSE06": 1.71, "PBEsol": 1.64}, "agreement_between_methods": "The three methods agree on the sign. They span 0.07 eV, or 4% of their mean size.", "parts_in_r²SCAN_eV": {"initial_state": 1.71, "screening": -0.02}, "alignment_and_images_included_in_r²SCAN_eV": 1.22, "reference_sites_in_r²SCAN": [{"neighbours": "4 N at 1.89 to 1.90 Å", "Bader_charge_e": 2.4}]}], "structure_in_r²SCAN": {"shape": "One W lies on a 4-fold site of Al, with 4 N at 1.88 Å.", "largest_force_eV_per_Å": 0.02, "nearest_and_most_shifted_atoms": {"columns": "atom, x, y and z (Å from the defect's middle), Bader charge (e), and initial-state shift (eV; Al 2p and N 1s) from its own site in the perfect crystal, or for one of the defect's own atoms from its reference", "rows": ["W1 0.000 0.000 0.000 +2.43 –", "N2 0.000 1.799 -0.537 -1.89 +3.35", "N3 1.558 -0.899 -0.537 -1.89 +3.35", "N4 -1.558 -0.899 -0.537 -1.89 +3.35", "N5 0.000 -0.001 1.879 -1.88 +3.49", "N6 0.000 -0.001 -2.978 -2.38 +1.77", "Al7 0.000 1.827 -2.556 +2.40 +1.71", "Al8 -1.583 -0.915 -2.558 +2.40 +1.71", "Al9 1.583 -0.916 -2.559 +2.40 +1.71", "Al10 3.201 0.037 0.081 +2.40 +1.66", "Al11 -3.201 0.038 0.081 +2.40 +1.66", "Al12 1.634 -0.944 2.590 +2.40 +1.71", "Al13 -1.635 -0.944 2.590 +2.40 +1.71", "Al14 -0.001 1.889 2.591 +2.40 +1.71", "Al15 1.636 2.757 0.083 +2.40 +1.66", "Al16 1.569 -2.796 0.081 +2.40 +1.65"]}, "primitive_cell_Å": ["3.1071 0.0000 0.0000", "-1.5536 2.6908 0.0000", "0.0000 0.0000 4.9789"], "supercell_matrix": [[-4, 0, 0], [1, -2, 2], [2, 5, 0]], "nearest_image_Å": 12.4}, "run_times": ["r²SCAN relaxation in VASP, with core levels and a triplet's single point (160 atoms): 562 s on 16 vCPUs (AMD EPYC).", "r²SCAN relaxation of the perfect cell in VASP, with core levels (160 atoms): 205 s on 16 vCPUs (AMD EPYC).", "r²SCAN single point in VASP, and its Bader charges in critic2, 2 runs (160 atoms): 228 to 245 s each on 16 vCPUs (AMD EPYC).", "r²SCAN single points without a core hole and with each, in VASP, from a semilocal warm-up, 3 runs (160 atoms): 252 to 354 s each on 16 vCPUs (AMD EPYC).", "HSE06 single point without a core hole, in VASP, from a semilocal warm-up, 2 runs (160 atoms): 611 to 627 s each on 16 vCPUs (AMD EPYC, Intel Xeon).", "HSE06 single point with a core hole, in VASP, from a semilocal warm-up, 4 runs (160 atoms): 383 to 506 s each on 16 vCPUs (AMD EPYC, Intel Xeon).", "PBEsol single points without a core hole and with each, in VASP, from a semilocal warm-up, 3 runs (160 atoms): 89 to 298 s each on 16 vCPUs (AMD EPYC, Intel Xeon).", "PBEsol single point without a core hole, in VASP, from a semilocal warm-up (160 atoms): 59 s on 16 vCPUs (Intel Xeon)."]}